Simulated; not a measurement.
{"formula": "BaTi3Nb4O17", "space_group": "Cmcm", "property": "dielectric response", "method": {"name": "r²SCAN perturbation theory, at 0 K", "program": "dft", "known_error": "In our tests against measurements, in r²SCAN, electronic permittivities over 5, in transition metals' compounds, were typically 16% too high (12 crystals)."}, "notes": ["The indices and the reflectance, at normal incidence, hold well below the gap and above the vibrations, and the polarisability is by Clausius and Mossotti's relation. A single permittivity is a mean over directions, and the single index and the reflectance follow from the mean electronic permittivity. The principal indices are listed lowest first, and the birefringence is their spread.", "Tensors have x along a and y in the plane of a and b, and a Born tensor is that of the atom at its site's listed position, with a row for each direction of the field. An element's sites are numbered in the structure's order.", "The listed frequencies are harmonic, at Γ and transverse, with each degenerate set given once, and a negative one is imaginary. Stability away from Γ wasn't calculated.", "The remaining notes are on the crystal's structure and ground state.", "The gap in r²SCAN is typically 20 to 30% too narrow, by our tests."], "structure": {"cell": {"a": 6.643, "b": 8.989, "c": 21.179}, "sites": [["Ba", "4c", 0, 0.476, 0.25], ["Ti", "4a", 0, 0, 0], ["Ti", "8f", 0, 0.3868, 0.5563], ["Nb", "8f", 0, 0.1557, 0.6596], ["Nb", "8f", 0, 0.2355, 0.1052], ["O", "4c", 0, 0.7973, 0.25], ["O", "8f", 0, 0.0482, 0.1633], ["O", "8f", 0, 0.1674, 0.5628], ["O", "8f", 0, 0.3849, 0.6398], ["O", "8f", 0, 0.394, 0.043], ["O", "16h", 0.1949, 0.1115, 0.0506], ["O", "16h", 0.2034, 0.3181, 0.158]], "relaxed_in": "r²SCAN", "starting_structure": "a calculated one from the Open Quantum Materials Database"}, "values": {"static_permittivity": null, "electronic_permittivity": 5.44, "ionic_permittivity": null, "refractive_index": 2.33, "principal_refractive_indices": [2.297, 2.349, 2.351], "birefringence": 0.053, "reflectance_below_the_gap": 0.16, "electronic_polarisability_Å3_per_formula_unit": 45.0, "static_permittivity_tensor": null, "electronic_permittivity_tensor": [[5.52, 0, 0], [0, 5.53, 0], [0, 0, 5.28]], "born_charges_e": [{"site": "Ba", "mean": 3.13, "tensor": [[2.09, 0, 0], [0, 2.74, 0], [0, 0, 4.55]]}, {"site": "Ti1", "mean": 6.02, "tensor": [[4.92, 0, 0], [0, 7.07, -0.09], [0, 0.19, 6.06]]}, {"site": "Ti2", "mean": 5.65, "tensor": [[6.51, 0, 0], [0, 5.95, -0.93], [0, -0.33, 4.48]]}, {"site": "Nb1", "mean": 7.47, "tensor": [[8.05, 0, 0], [0, 6.2, -0.05], [0, 0.23, 8.15]]}, {"site": "Nb2", "mean": 7.32, "tensor": [[7.49, 0, 0], [0, 8.25, -0.95], [0, 0.33, 6.21]]}, {"site": "O1", "mean": -3.65, "tensor": [[-1.45, 0, 0], [0, -1.34, 0], [0, 0, -8.17]]}, {"site": "O2", "mean": -2.7, "tensor": [[-1.25, 0, 0], [0, -5.3, 1.14], [0, 0.95, -1.54]]}, {"site": "O3", "mean": -2.83, "tensor": [[-1.27, 0, 0], [0, -3.86, -0.79], [0, -0.58, -3.37]]}, {"site": "O4", "mean": -2.43, "tensor": [[-1.29, 0, 0], [0, -2.61, 0.41], [0, 0.3, -3.4]]}, {"site": "O5", "mean": -3.07, "tensor": [[-1.34, 0, 0], [0, -4.83, 1.37], [0, 0.76, -3.03]]}, {"site": "O6", "mean": -2.99, "tensor": [[-4.48, -0.01, -0.09], [-0.23, -2.4, -0.96], [-0.23, -1.01, -2.08]]}, {"site": "O7", "mean": -3.09, "tensor": [[-5.36, -1.17, -1.38], [-1.04, -1.61, -0.64], [-1.09, -0.71, -2.28]]}], "infrared_active_frequencies_cm-1": [-22, 29, 45, 52, 54, 82, 104, 108, 117, 134, 141, 160, 160, 161, 170, 221, 231, 231, 231, 250, 251, 274, 275, 281, 291, 297, 324, 326, 341, 352, 353, 381, 381, 383, 386, 401, 401, 402, 423, 428, 435, 446, 458, 468, 471, 475, 490, 525, 532, 533, 573, 636, 641, 666, 672, 714, 745, 778, 814, 903, 906], "permittivity_that_each_adds": null, "other_optical_frequencies_cm-1": [-12, -9, 8, 36, 36, 67, 76, 90, 95, 102, 106, 110, 120, 122, 158, 158, 158, 168, 171, 172, 177, 180, 182, 188, 213, 223, 232, 233, 234, 240, 252, 256, 265, 268, 268, 270, 271, 279, 288, 297, 308, 324, 343, 349, 352, 373, 377, 382, 387, 387, 392, 393, 396, 401, 415, 418, 423, 426, 443, 445, 449, 461, 463, 464, 464, 467, 472, 473, 474, 481, 554, 554, 561, 562, 572, 630, 654, 666, 672, 716, 717, 790, 830, 839, 906, 908], "highest_polar_longitudinal_frequency_cm-1": 911}, "ground_state": {"method": "r²SCAN", "program": "dft", "energy_above_hull_meV_per_atom": 15, "magnetic_order": "none"}, "notes_on_the_results": {"notes": ["The static permittivity is too unsure to count as a result. A vibration at Γ is imaginary, at 22i cm⁻¹, so in r²SCAN the crystal would distort, unless zero-point motion or heat holds it. The ions' response holds only at a minimum. Moving the atoms along the vibration at 22i cm⁻¹ would lower the space group to Ama2. From the electrons and the real vibrations alone, the static permittivity would be 700 along a, 79.6 along b and 348 along c, with a mean of 376. That leaves out a polar vibration that came out imaginary or at zero, so a real crystal's value may be far higher for a field along that vibration's dipole.", "The lowest optical vibration's kinetic energy is 68% Ti and 23% Ba, and the highest one's 95% O.", "By site, the lowest vibration's kinetic energy is 38% Ti2, 30% Ti1 and 23% Ba.", "The structure's symmetry forbids piezoelectricity."]}, "run_times": {"this_property": ["r²SCAN DFPT Γ-point phonons, permittivity and Born charges with their ground state (50 atoms, 24 k-points, further k-points of its own for the field's response): 7.0 min on 16 vCPUs (Intel Xeon).", "r²SCAN DFPT Γ-point phonons with their ground state (50 atoms, 96 k-points): 13 min on 16 vCPUs (AMD EPYC).", "Together these used 5.4 vCPU-hours."]}}